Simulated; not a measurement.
{"formula": "IrCu8", "space_group": "I4/mmm", "property": "Bader charges", "method": {"name": "r²SCAN, with Bader's analysis of the density", "program": "our DFT code", "known_error": "In our tests on over 100 crystals, our DFT code's and VASP's mean charges of an element differed by 0.01 e in the median, and by about 0.3 e at most, in perchlorates, where our DFT code's match a calculation with all the electrons."}, "notes": ["Sites are numbered by element in the order of the structure's list, and are given only where an element's atoms differ by 0.05 e or more.", "A Bader charge is not an oxidation state: in a salt it's usually smaller, and in an alloy it also counts how the atoms share the space.", "Our own script averages the atoms' charges, and gives any maximum of the density on a bond between two like atoms of a non-metal or metalloid to those atoms.", "Electrons between the atoms, as in an electride, count as an atom's unless the density has a maximum there.", "The values leave out spin–orbit coupling."], "caution": "The crystal's structure or ground state is in some doubt; see the notes after the results.", "values": {"mean_charges_e": {"Ir": -0.66, "Cu": 0.08}, "charges_of_unlike_sites_e": {"Cu1": 0.11, "Cu2": 0.05}, "mean_basin_volumes_Å3": {"Ir": 17.3, "Cu": 11.1}}, "structure": {"cell": {"a": 7.621, "c": 3.664}, "sites": [["Ir", "2a", 0, 0, 0], ["Cu", "8h", 0.3308, 0.3308, 0], ["Cu", "8i", 0.3364, 0, 0]], "relaxed_in": "r²SCAN", "starting_structure": "a calculated one from the Alexandria database"}, "ground_state": {"method": "r²SCAN", "program": "our DFT code", "energy_above_hull_meV_per_atom": 43, "magnetic_order": "none"}, "notes_on_the_results": {"notes": ["The remaining notes are on the crystal's structure and ground state.", "The crystal's relaxation moved far from the starting structure."]}, "run_times": {"this_property": ["Our DFT code, r²SCAN single point with Bader charges (9 atoms, 1,029 k-points): 43 s on 4 vCPUs (Intel Xeon)."]}}